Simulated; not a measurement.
{"formula": "NiPd6Ga2", "space_group": "Fmmm", "property": "orbital make-up of the electronic states", "method": {"name": "r²SCAN, with Löwdin's projections of the states", "program": "our DFT code", "known_error": "In our tests on 61 crystals, our DFT code and VASP agreed within 0.05 eV on a centre and 1 point on a share nine times in ten, but another choice of orbitals often changes a share by 10 to 60% of itself, and typically moves a centre by 0.1 eV, or by 0.3 for an early metal's d and 0.7 for a metal's p."}, "notes": ["Our DFT code projects the states on free atoms' orbitals, made orthogonal by Löwdin's method, and our own script averages over energy, so counts and shares are approximate.", "A shell's centre is the mean energy of the middle 80% of its filled states, over all its element's atoms, and its marks are the means around their 10% and 90% points. Its count includes its share of the bonds, so a formally empty shell has one too.", "Energies are from the Fermi level, and states are counted down to −12 eV, or −17 for Ga 4s and Ga 4p. A shell may have gaps between its marks, so its centre is a mean and needn't be a level. Weight in a distant band can pull a mark far out, and the centre too.", "Densities of states are of both spins, and are converged to about 5%, except beside narrow peaks and in dips. Those at the Fermi level are averaged over about 0.1 eV, so beside a steep edge they take in its tail.", "The rest of the states lies in shells that aren't named, such as most elements' outer s, or in no orbital, as between the atoms. Most metals' empty p shells aren't projected on, so their neighbours' counts and shares take in part of that weight.", "The remaining notes are on the crystal's structure and ground state.", "r²SCAN can give a metal moments that are too large, or that the real one lacks, and can choose the wrong order."], "structure": {"cell": {"a": 4.061, "b": 10.248, "c": 12.29}, "sites": [["Ni", "4a", 0, 0, 0], ["Pd", "8h", 0, 0.3415, 0], ["Pd", "16m", 0, 0.1512, 0.1691], ["Ga", "8i", 0, 0, 0.3432]], "relaxed_in": "r²SCAN", "starting_structure": "a calculated one from the Alexandria database"}, "values": {"filled_shells": {"Ni 3d": {"electrons_per_atom": 8.7, "centre_eV": -1.81, "lower_mark_eV": -4.0, "upper_mark_eV": -0.5}, "Pd 4d": {"electrons_per_atom": 9.3, "centre_eV": -2.97, "lower_mark_eV": -4.9, "upper_mark_eV": -1.1}, "Ga 4s": {"electrons_per_atom": 1.1, "centre_eV": -7.42, "lower_mark_eV": -9.3, "upper_mark_eV": -2.0}, "Ga 4p": {"electrons_per_atom": 2.1, "centre_eV": -4.21, "lower_mark_eV": -6.8, "upper_mark_eV": -1.1}}, "states_at_the_fermi_level_per_eV_per_atom": 0.4, "mean_states_per_eV_per_atom_in_ranges_from_the_fermi_level": {"−1.5 to 0 eV": 1.21, "−0.3 to 0 eV": 0.48, "0 to 0.3 eV": 0.43, "0 to 1.5 eV": 0.37}, "shares_at_the_fermi_level_percent": {"Pd 4d": 41, "Ni 3d": 30, "Ga 4p": 11, "Ga 4s": 5, "the rest": 13}, "states_at_the_fermi_level_per_eV_per_atom_of_its_element": {"Ni 3d": 1.06, "Pd 4d": 0.24, "Ga 4s": 0.086, "Ga 4p": 0.2}}, "ground_state": {"method": "r²SCAN", "program": "our DFT code", "energy_above_hull_meV_per_atom": 26, "magnetic_order": "antiferromagnetic"}, "notes_on_the_results": {"notes": ["Within 1.5 eV of the Fermi level the density of states, per eV and atom and averaged over about 0.1 eV, is highest (2.36) at −1.40 eV. It stays above half of that from −1.98 to −0.83 eV, which reaches beyond those 1.5 eV. Within 1.5 eV of the Fermi level it is lowest (0.28) at +0.75 eV."]}, "run_times": {"this_property": ["Our DFT code, r²SCAN single point with density of states (18 atoms, 324 k-points, 2,023-point k-mesh for the density of states, spin-polarised): 3.1 min on 16 vCPUs (AMD EPYC)."]}}